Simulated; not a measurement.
{"formula": "BaMoF7", "space_group": "P2_1/m", "property": "band gap", "method": {"name": "HSE06, without phonons or spin–orbit coupling", "program": "dft", "known_error": "In our one test on a magnet of a 4d or 5d metal HSE06's gap was about 2 eV wider than the measured one, and in 44 magnetic insulators of 3d metals it missed by 0.7 eV on average."}, "notes": ["The least direct gap is taken within one spin.", "HSE06's band edges were sought on its k-mesh, at points where the ground state's bands lie at or near their edges, and where its own levels pointed to a narrower gap. So a place that symmetry doesn't fix is usually taken from those bands, and is only rough.", "An atomic sphere holds only a third to three quarters of a 4d or 5d ion's spin.", "Coordinates of k are in the reciprocal axes of the conventional cell.", "The remaining notes are on the crystal's structure and ground state.", "The gap in r²SCAN+U may be too narrow, but a U on Mo or W can also open a gap in a crystal that is really a metal.", "r²SCAN+U can choose the wrong magnetic order, or give one to a crystal that really has none.", "A U can give moments to a compound with one d electron that really has none, as it does the metal SrVO₃, and VO₂, whose ions really pair."], "caution": "The crystal's structure or ground state is in some doubt; see the notes after the results.", "structure": {"cell": {"a": 5.006, "b": 7.483, "c": 6.909, "beta": 94.16}, "sites": [["Ba", "2e", 0.0351, 0.25, 0.3015], ["Mo", "2e", 0.4556, 0.25, 0.776], ["F", "2e", 0.1513, 0.25, 0.9329], ["F", "2e", 0.5789, 0.25, 0.5125], ["F", "2e", 0.6144, 0.25, 0.0428], ["F", "4f", 0.1984, 0.0802, 0.6439], ["F", "4f", 0.3272, 0.5408, 0.2062]], "relaxed_in": "r²SCAN+U (U = 2.7 eV on Mo)", "starting_structure": "a guess, made by putting other elements into another crystal's structure, and relaxing or resizing it with learned potentials"}, "values": {"band_gap_eV": 2.06, "gap_type": "indirect", "valence_top_at": "Γ", "conduction_bottom_at": "zone-boundary point k = (0, 0, 0.5)", "least_direct_gap_eV": 2.1, "least_direct_gap_at": "near k = (0.04, 0, −0.44)", "sizes_of_the_largest_moments_within_atomic_spheres_μB": {"Mo": 0.55}}, "ground_state": {"method": "r²SCAN+U", "program": "dft", "energy_above_hull_meV_per_atom": 0, "band_gap_eV": 1.56, "magnetic_order": "ferromagnetic", "kind_of_order_is_decided_in_this_method": false}, "notes_on_the_results": {"notes": ["Both edges belong to the majority spin.", "The remaining notes are on the crystal's structure and ground state.", "Learned potentials relaxed some other structures of this formula and put them higher, and DFT didn't calculate them, so one may still be lower.", "The magnetic order is undecided, since the lowest states are too close to rank with confidence.", "The gap depends on the order: in r²SCAN+U and on the same k-points, another state, with opposed spins and no net moment, has a gap that is 0.06 eV wider."]}, "run_times": {"this_property": ["HSE06 single point with band energies (18 atoms, 36 k-points, bands at 7 k-points, spin-polarised): 53 s on 16 vCPUs (AMD EPYC)."]}}